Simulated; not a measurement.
{"formula": "K2TlGaI4", "space_group": "P2/m", "property": "spin–orbit splittings at the band edges", "method": {"name": "r²SCAN with spin–orbit coupling", "program": "dft", "known_error": "In our tests on 11 semiconductors with no atom heavier than tellurium, r²SCAN's split-off energies were typically 5% under the measured ones (in Carrier and Wei, arXiv:cond-mat/0403409), while its gaps are usually too narrow, and its spin splittings have had only one test against measurement (Sakano et al., arXiv:1205.3005)."}, "notes": ["The bands, and so the gap, were made self-consistent with spin–orbit coupling, with no atom moved.", "The crystal has an inversion, which with time reversal keeps every level twofold, so no band's spins are split.", "Coordinates of k are in the reciprocal axes of the conventional cell.", "The remaining notes are on the crystal's structure and ground state.", "Without spin–orbit coupling, the gap in r²SCAN+rVV10 of a halide of Tl or Pb is typically about 10% too narrow.", "With spin–orbit coupling a gap in r²SCAN+rVV10 is usually too narrow, so it needn't be nearer the real one than the gap without."], "values": {"r²SCAN_gap_without_the_coupling_eV": 3.21, "r²SCAN_gap_with_the_coupling_eV": 3.0, "valence_top_at": "zone-boundary point k = (0.5, 0, 0)", "conduction_bottom_at": "zone-boundary point k = (0.5, 0, 0)", "valence_spin_splitting_meV": 0, "valence_spin_splitting_coefficient_α_eV_Å": 0, "conduction_spin_splitting_meV": 0, "conduction_spin_splitting_coefficient_α_eV_Å": 0}, "structure": {"cell": {"a": 8.463, "b": 4.861, "c": 8.442, "beta": 109.31}, "sites": [["K", "1a", 0, 0, 0], ["K", "1f", 0, 0.5, 0.5], ["Tl", "1e", 0.5, 0.5, 0], ["Ga", "1g", 0.5, 0, 0.5], ["I", "2m", 0.2546, 0, 0.7422], ["I", "2n", 0.261, 0.5, 0.2625]], "relaxed_in": "r²SCAN+rVV10", "starting_structure": "a calculated one from the Alexandria database"}, "ground_state": {"method": "r²SCAN+rVV10", "program": "dft", "energy_above_hull_meV_per_atom": 68, "magnetic_order": "none"}, "notes_on_the_results": {"notes": ["Without the coupling, neither edge is a threefold level that lies clear of the other bands, so no split-off energy is given."]}, "run_times": {"this_property": ["r²SCAN single point, 2 runs (8 atoms): 12 s (32 k-points) and 23 s (120 k-points) on 4 vCPUs (Intel Xeon).", "r²SCAN single point with band energies, 4 runs (8 atoms, 32 k-points): from 13 s (bands at 15 k-points) to 37 s (bands at 70 k-points) on 4 vCPUs (Intel Xeon), summing to 93 s.", "r²SCAN+SOC single point with band energies (8 atoms, 32 k-points, with a search for the band edges over many further k-points): 11 s on 16 vCPUs (Intel Xeon).", "Together these used 11 vCPU-minutes."]}}